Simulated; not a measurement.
{"formula": "LiPtTeO6", "space_group": "P-31c", "property": "band gap", "method": {"name": "HSE06, without phonons or spin–orbit coupling", "program": "The DFT code, with its own PAW data", "known_error": "We have no test on such magnets, and in our tests on 44 magnetic insulators of 3d metals HSE06 missed the measured gap by 0.7 eV on average."}, "notes": ["HSE06 with spin–orbit coupling isn't set up here for magnets.", "Spin–orbit coupling, which is left out, may change this gap.", "The remaining notes are on the crystal's structure and ground state.", "Without a U, r²SCAN can turn an insulating oxide or halide with moments into a metal.", "r²SCAN can give a metal moments that are too large, or that the real one lacks, and can choose the wrong order."], "caution": "Some of these results are doubtful; see the notes after them.", "structure": {"cell": {"a": 5.152, "c": 9.054}, "sites": [["Li", "2b", 0, 0, 0], ["Pt", "2c", "1/3", "2/3", 0.25], ["Te", "2d", "2/3", "1/3", 0.25], ["O", "12i", 0.0049, 0.3579, 0.6346]], "relaxed_in": "r²SCAN", "starting_structure": "a calculated one from the Alexandria database"}, "values": {"band_gap_eV": 0.23, "gap_type": null, "least_direct_gap_eV": null, "band_gap_with_spin_orbit_eV": null, "sizes_of_the_largest_moments_within_atomic_spheres_μB": {"Pt": 0.32, "O": 0.26}}, "ground_state": {"method": "r²SCAN", "program": "dft", "energy_above_hull_meV_per_atom": 71, "band_gap_eV": 0.0, "band_gap_with_spin_orbit_eV": 0.0, "magnetic_order": "ferromagnetic"}, "notes_on_the_results": {"notes": ["By itself the majority spin has a gap of 3.93 eV, and the minority spin one of 0.23.", "The band edges were sought over the whole zone, but the least direct gap wasn't.", "HSE06's state is the lowest that the DFT code found in a search among other orbitals, spin states and valences, in the ground state's cell and magnetic order.", "It lies 0.8 meV per atom below the state that HSE06 reaches without a search, which has no gap.", "So the result hangs on a very small difference in energy.", "Atoms of O whose moments are alike in size in r²SCAN, at about 0.11 μB, have from 0.01 to 0.25 μB in it.", "Its electrons have less symmetry than the structure, which wasn't relaxed in that state.", "A distortion would probably widen the gap.", "The search can miss a lower state, and doesn't try orders of the charges or orbitals that need a larger cell.", "The gap is from a k-mesh of 75 points, and changes by under 1% on one of 196.", "HSE06 can hold up moments and open a false gap in a compound of a 4d or 5d metal that is really a metal, as many ruthenates and molybdates are.", "The remaining notes are on the crystal's structure and ground state.", "Spin–orbit coupling takes the ground state's density of states at the Fermi level from 0.40 to 0.54 per eV per atom."]}, "run_times": {"this_property": ["HSE06 single point (18 atoms, 75 k-points, spin-polarised): 51 s on 16 vCPUs (Intel Xeon).", "HSE06 search for a lower state of the electrons (18 atoms, 75 k-points, spin-polarised): 24 min on 16 vCPUs (Intel Xeon).", "HSE06 single point with a search for the band edges (18 atoms, 75 k-points, spin-polarised): 78 s on 16 vCPUs (Intel Xeon).", "HSE06 single point with a search for the band edges, on a denser k-mesh (18 atoms, 196 k-points, spin-polarised): 3.7 min on 16 vCPUs (Intel Xeon).", "Together these used 8.1 vCPU-hours."]}}